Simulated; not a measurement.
{"formula": "CdGa4As4S", "space_group": "R3m", "property": "point defect", "of": {"defect": "Cd vacancy"}, "method": {"name": "DD-RSH-CAM supercell at one k-point, with the atoms held where r²SCAN left them after a search in PBEsol, and corrected for its size", "program": "VASP 6.6.1, with our DFT code for the band gap and the permittivities, and pydefect 0.10.1 for the correction", "known_error": "This sort of defect wasn't checked systematically, but donors' levels deeper than 0.1 eV were 0.4 eV from measured ones on average, and anion vacancies' 0.2 eV."}, "notes": ["Charges from +2 to −2 were calculated, in a supercell of 70 atoms whose images lie 10.6 Å apart. There, at one mean-value k-point, away from Γ, VASP relaxed 22 defect structures with PBEsol, and then, with r²SCAN, the best at each charge that the defect held. A relaxation stops, often at its first step in the second functional, once it is predicted to gain under 4 meV more in the first or 8 meV in the second, and that gain is counted. One that runs out of steps may have up to 50 meV left. The size correction (after Kumagai and Oba) uses a static permittivity of 12.7 to 13.0 by axis.", "At a charge of 0 or above, the vacancy's holes can bond the anions around it in many ways. So further starting structures brought those anions together, or moved one towards the empty site. The most promising new structures, if any, were also relaxed in r²SCAN, and count where it finds them clearly lower. A still lower one isn't ruled out."], "structure": {"cell": {"a": 4.02, "c": 49.762}, "sites": [["Cd", "3a", 0, 0, 0], ["Ga", "3a", 0, 0, 0.1997], ["Ga", "3a", 0, 0, 0.4016], ["Ga", "3a", 0, 0, 0.5984], ["Ga", "3a", 0, 0, 0.8006], ["As", "3a", 0, 0, 0.0521], ["As", "3a", 0, 0, 0.2492], ["As", "3a", 0, 0, 0.4512], ["As", "3a", 0, 0, 0.8502], ["S", "3a", 0, 0, 0.6447]], "relaxed_in": "r²SCAN", "starting_structure": "a calculated one from the Materials Project"}, "values": {"host_band_gap_eV": 1.43, "stable_charges": [0, -1, -2], "further_charges_may_be_stable": true, "transition_levels": [{"charges": "0/-1", "above_valence_band_eV": null, "below_conduction_band_eV": null}, {"charges": "-1/-2", "above_valence_band_eV": 0.64, "below_conduction_band_eV": 0.79}]}, "ground_state": {"method": "r²SCAN", "program": "our DFT code", "energy_above_hull_meV_per_atom": 7, "magnetic_order": "none"}, "notes_on_the_results": {"notes": ["VASP then ran DD-RSH-CAM on three of the defect's structures and on the perfect cell, with the atoms held. Those are the states that were stable in r²SCAN or might become so, and the hybrid hasn't tested any other charge. The valence-band top is the perfect cell's highest level, moved by r²SCAN's step from its k-point to the true top, and the gap of 1.4 eV is DD-RSH-CAM's by our DFT code. DD-RSH-CAM's share of exact exchange falls from 100% at short range to 10% at long range, which is the inverse of the crystal's electronic permittivity, and is half way between at 0.4 Å.", "As the Fermi level rises through the gap, the defect's charge goes from 0 to −1, then −2. (0/−1) isn't settled: at a charge of 0, a further hole may well be held like the one before it, but this method can't show by how much. (−1/−2) lies 0.64 eV above the valence-band top and 0.79 eV below the conduction-band bottom. It isn't known whether the defect can turn positive.", "Counting from the valence-band top, the study from r²SCAN's energies, in HSE06's gap of 1.2 eV, has (0/−1) not settled; (−1/−2) at 0.49 eV. That puts (−1/−2) 0.75 eV below HSE06's conduction-band bottom. That study's energy at a charge of −1 isn't plain r²SCAN's, whose self-interaction tends to spread a carrier. The trapped hole's energy is taken from its orbital, as calculated in the same structure without that carrier.", "At a charge of −2, its 3 nearest S (at first 2.56 Å away) move about 0.2 Å inwards, and its nearest As (at first 2.59 Å away) moves about 0.3 Å inwards. At a charge of −1, with one unpaired electron and 67% of the atoms' spin on one As, its 3 nearest S (at first 2.56 Å away) move about 0.2 Å inwards, and its nearest As (at first 2.59 Å away) moves about 0.15 Å outwards.", "With self-interaction taken out, the study in r²SCAN traps a hole 0.49 eV from the valence-band top, at a charge of −1. Methods can differ by half an eV or more on such a carrier, even on one structure.", "The remaining notes are on the crystal's structure and ground state.", "At its size, the gap in r²SCAN is typically 20 to 40% too narrow, by our tests, and can be under half the real one."]}, "run_times": {"this_property": ["Our DFT code, r²SCAN DFPT permittivity and Born charges with their ground state (10 atoms, 121 k-points, 484-point k-mesh for the density and further k-points of its own for the field's response): 2.8 min on 16 vCPUs (AMD EPYC).", "Our DFT code, RPA@r²SCAN dielectric matrix at one q-point with its ground state (10 atoms, 4 k-points, 968 empty bands, 150 eV screening cutoff): 18 s on 16 vCPUs (AMD EPYC).", "Our DFT code, DD-RSH-CAM single point (10 atoms, 100 k-points): 74 min on 16 vCPUs (AMD EPYC).", "Our DFT code, r²SCAN single point (10 atoms, 49 k-points): 11 s on 4 vCPUs (AMD EPYC).", "Our DFT code, HSE06 single point (10 atoms, 100 k-points): 47 min on 16 vCPUs (AMD EPYC).", "Our DFT code, r²SCAN single point with band energies (10 atoms, 100 k-points, bands at 4 k-points): 13 s on 4 vCPUs (AMD EPYC).", "Our DFT code, r²SCAN DFPT Γ-point phonons, permittivity and Born charges with their ground state (10 atoms, 121 k-points, 484-point k-mesh for the density and further k-points of its own for the field's response): 3.7 min on 16 vCPUs (AMD EPYC).", "pydefect, finite-size charge corrections, 26 runs: 2 to 6 s each on 4 vCPUs, summing to 67 s.", "Its runs, timed or not, include those on the perfect crystal, and the semilocal search for the defect's structures."]}}